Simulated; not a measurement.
{"formula": "K2Ge3Br8", "space_group": "C2/m", "property": "relaxed structure and formation energy", "method": {"name": "r²SCAN+rVV10", "program": "dft"}, "notes": ["A learned potential took the relaxation's first steps, and DFT finished it. No distortion of lower symmetry was looked for, except any that an order of spins or orbitals brings, so the crystal may be unstable against one.", "The hull is built from a list of measured and predicted phases of these elements, in the same method. Most of those were relaxed by a learned potential and then loosely by DFT, which in a few left the potential's cell as it was.", "A label such as Ge1 counts that element's sites, in the structure's order.", "The formation energy is relative to bcc K, diamond Ge and solid Br₂.", "Our list of phases has no other structure of this formula, so none was compared.", "The gap of a halide in r²SCAN+rVV10 is typically 25 to 35% too narrow, by our tests."], "values": {"formation_energy_eV_per_atom": -0.982, "energy_above_hull_meV_per_atom": 41, "cohesive_energy_eV_per_atom": 2.97, "band_gap_eV": 2.87, "gap_is_direct": false, "least_direct_gap_eV": 3.02, "density_g_per_cm3": 3.6, "volume_Å3_per_atom": 33.17, "magnetic_order": "none", "dimensions_of_bonding": 3, "is_polar": false, "nearest_neighbours_Å": {"Ge–Br": 2.69, "K–Br": 3.22}, "neighbours": {"K": "6 Br at 3.22 to 3.27 Å [KBr₆ trigonal prism]", "Ge1": "6 Br (4 at 2.80 and 2 at 2.82 Å) [GeBr₆ octahedron]", "Ge2": "6 Br (2 at 2.69, 2 at 2.80 and 2 at 2.99 Å) [GeBr₆ octahedron, uneven bonds, angles 85 to 95°]", "Br1": "3 Ge (1 at 2.82 and 2 at 2.99 Å) and 1 K at 3.27 Å", "Br2": "2 Ge at 2.69 Å (93° apart) and 1 K at 3.23 Å", "Br3": "2 Ge at 2.80 Å (95° apart) and 2 K at 3.22 and 3.26 Å"}, "shortest_distances_of_other_pairs_Å": {"Ge–Ge": 3.9}, "lowest_mixture_of_other_formulas": [{"formula": "KGeBr3", "space_group": "P2_1/m", "share_of_atoms": 0.769, "formation_energy_eV_per_atom": -1.161, "structure_is_from": "the Materials Project"}, {"formula": "GeBr2", "space_group": "P2_1/c", "share_of_atoms": 0.231, "formation_energy_eV_per_atom": -0.563, "structure_is_from": "the Materials Project"}], "energy_above_that_mixture_meV_per_atom": 41}, "structure": {"cell": {"a": 15.672, "b": 8.075, "c": 7.135, "beta": 107.25}, "sites": [["K", "4i", 0.2584, 0, 0.8268], ["Ge", "2a", 0, 0, 0], ["Ge", "4h", 0, 0.2584, 0.5], ["Br", "4i", 0.1134, 0, 0.3893], ["Br", "4i", 0.3923, 0, 0.5584], ["Br", "8j", 0.1039, 0.2436, 0.8935]], "relaxed_in": "r²SCAN+rVV10", "before_relaxation": {"source": "a calculated one from the Alexandria database", "space_group": "C2/m", "cell": {"a": 16.014, "b": 8.358, "c": 7.276, "beta": 107.86}, "sites": [["K", "4i", 0.2626, 0, 0.8312], ["Ge", "2a", 0, 0, 0], ["Ge", "4h", 0, 0.2591, 0.5], ["Br", "4i", 0.1071, 0, 0.3954], ["Br", "4i", 0.3927, 0, 0.5511], ["Br", "8j", 0.1041, 0.2355, 0.8922]]}}, "notes_on_the_results": {"notes": ["Through its 6 Br, each Ge shares edges with 4 Ge. That count leaves out K.", "No moments survive from a start with parallel spins.", "The band gap is indirect, from a point near k = (0, 0.53, 0) to the zone-boundary point k = (1, 0, 0). The least direct gap lies at the zone-boundary point k = (1, 0, 0). Here k is in the reciprocal axes of the conventional cell."], "on_the_method": {"known_error": "On compounds with a large volume per atom in our tests, it missed measured formation enthalpies by 0.06 eV per atom and volumes by 1.7% on average. Its competing phases and elements may have used any of our builds. Put on one zero, their energies agreed within 0.13 meV per atom in nine of ten, but about one magnetic run in fifty ended in another state."}}, "run_times": {"relaxation_and_ground_state": ["The learned potential PET-MAD, first guess at the structure, which DFT may not use (13 atoms): 8 s on 4 vCPUs (AMD EPYC).", "r²SCAN+rVV10 single point (13 atoms, 24 k-points, spin-polarised): 24 s on 4 vCPUs (Intel Xeon).", "r²SCAN+rVV10 single point (13 atoms, 100 k-points): 9 s on 16 vCPUs (Intel Xeon).", "r²SCAN+rVV10 relaxation (13 atoms, 24 k-points, 6 steps): 13 s on 16 vCPUs (Intel Xeon).", "r²SCAN+rVV10 single point with band energies, 2 runs (13 atoms, 24 k-points): 11 s (bands at 43 k-points) and 13 s (bands at 78 k-points) on 16 vCPUs (Intel Xeon).", "r²SCAN+rVV10 single point with band energies (13 atoms, 24 k-points, bands at 17 k-points): 16 s on 4 vCPUs (Intel Xeon).", "Together these used 15 vCPU-minutes."]}}